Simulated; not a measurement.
{"formula": "In4SnSe8", "space_group": "R3m", "property": "infrared spectrum", "method": {"name": "r²SCAN+rVV10, from the harmonic vibrations at Γ and the Born charges, with the response to a field in r²SCAN", "program": "dft", "known_error": "In our tests of r²SCAN on 200 measured infrared and Raman lines of 41 crystals, half of the frequencies were within 1.6% and nine in ten within 7%, soft ones worst, but no intensity was compared with a measurement."}, "notes": ["By symmetry, the optical modes are 9A1 + 12E, seen in both Raman and infrared spectra; and 3A2, seen in neither.", "Only a few kinds of bond are examined in naming a mode's motion, so it may also stretch others.", "The lines are at their harmonic, transverse frequencies. Stability away from Γ wasn't calculated. Intensities are areas, averaged over directions and for a mole of the formula as it's written. A relative one has the largest as 100, and is null where symmetry forbids the line. Brackets give the direction of the field that is absorbed. Only the main shares of the kinetic energy are given.", "The values leave out spin–orbit coupling."], "caution": "Some of these results are doubtful; see the notes after them.", "values": {"infrared_active_lines": 21, "strongest_line_cm-1": null}, "structure": {"cell": {"a": 7.906, "c": 19.347}, "sites": [["In", "3a", 0, 0, 0], ["In", "9b", 0.152, 0.848, 0.4665], ["Sn", "3a", 0, 0, 0.6205], ["Se", "3a", 0, 0, 0.3804], ["Se", "3a", 0, 0, 0.8664], ["Se", "9b", 0.1546, 0.8454, 0.716], ["Se", "9b", 0.1677, 0.8323, 0.2166]], "relaxed_in": "r²SCAN+rVV10", "starting_structure": "a calculated one, made by putting other elements into a structure from the Materials Project or the Crystallography Open Database and relaxing it with the learned potential PET-OMat"}, "ground_state": {"method": "r²SCAN+rVV10", "program": "dft", "energy_above_hull_meV_per_atom": 12, "magnetic_order": "none"}, "notes_on_the_results": {"notes": ["In r²SCAN+rVV10 the least direct gap is only 0.23 eV, under our limit of 0.3 eV, below which the response to a field may not be converged. So the spectrum's numbers are only as calculated, and none but the number of lines counts as a value.", "The Born charges, as means over directions and each element's atoms, are 3.43 for In, 4.01 for Sn and −2.22 for Se. A line's dipole needn't follow from the mean Born charges, since their principal values run from 2.61 to 4.67 for In, from 3.34 to 5.33 for Sn and from −3.57 to −1.30 for Se.", "The highest longitudinal wave lies at 230 cm⁻¹.", "The remaining notes are on the crystal's structure and ground state.", "In r²SCAN+rVV10, a gap as narrow as this crystal's is often half the real one, or less."]}, "run_times": {"this_property": ["r²SCAN+rVV10 finite-difference Γ-point phonons with their ground state (13 atoms, 5×5×5 k-mesh): 12 s on one H100 GPU.", "r²SCAN DFPT permittivity and Born charges with their ground state (13 atoms, 5×5×5 k-mesh, further k-points of its own for the field's response): 2.0 min on 16 vCPUs (AMD EPYC).", "Together these used 31 vCPU-minutes and 12 s of an H100."]}}